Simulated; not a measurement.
{"formula": "GdMgIn", "space_group": "P-62m", "property": "magnetic moments under pressure", "method": {"name": "r²SCAN, from cells of slightly less and more volume with the shape and atoms relaxed, at 0 K", "program": "dft", "known_error": "In our tests of r²SCAN on three strongly magnetic metals, the net moment's fall with pressure was within 12% of the measured one in two of them, but three times too small in YFe₂, and in 29 crystals whose d ln m/d ln V was 1 or more, another meta-GGA found no magnetic order in half, and typically differed by a factor of two in the rest."}, "notes": ["The remaining notes are on the crystal's structure and ground state.", "r²SCAN can choose the wrong magnetic order in a metal."], "caution": "The crystal's structure or ground state is in some doubt; see the notes after the results.", "values": {"log_moment_slope_with_log_volume": 0.05, "hydrostatic_bulk_modulus_GPa": 55.8}, "structure": {"cell": {"a": 7.581, "c": 4.692}, "sites": [["Gd", "3f", 0.4322, 0, 0], ["Mg", "3g", 0.7586, 0, 0.5], ["In", "1a", 0, 0, 0], ["In", "2d", "1/3", "2/3", 0.5]], "relaxed_in": "r²SCAN", "starting_structure": "a calculated one from the Materials Project"}, "ground_state": {"method": "r²SCAN", "program": "dft", "energy_above_hull_meV_per_atom": 0, "magnetic_order": "antiferromagnetic"}, "notes_on_the_results": {"notes": ["With 2% less and more volume (steps of 0.02 in ln V), and the shape and atoms relaxed, in the same magnetic order, the pressure changes by +1.16 and −1.07 GPa, which is a bulk modulus of 55.8 GPa. Each 1% of volume changes a by 0.36% and c by 0.29%.", "The integral of the spin density's size, which is 2.54 μB per atom, changes by −0.10% when squeezed and by +0.11% when stretched, so d ln m/d ln V is 0.05.", "The remaining notes are on the crystal's structure and ground state.", "In its magnetic order, a distortion strains the crystal by up to 0.2% and shifts atoms by up to 0.01 Å, which is averaged out in the structure that is given."]}, "run_times": {"this_property": ["r²SCAN relaxation in a fixed cell, 6 runs (18 atoms, 192 k-points, spin-polarised): from 90 s (2 steps) to 2.6 min (4 steps) on 16 vCPUs (AMD EPYC), summing to 11 min."]}}